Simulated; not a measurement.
{"formula": "NiPdAu2", "space_group": "P4/mmm", "property": "altermagnetism and spin splitting", "method": {"name": "r²SCAN", "program": "dft", "known_error": "Its classing of a given order agreed with a second analysis for all 137 antiferromagnets in our tests, so it is as sure as the calculated order and structure."}, "notes": ["In the calculated order, spins are opposed in half of the Ni–Ni pairs at 2.90 Å and in all at 4.10 Å. The real crystal's pattern can be another.", "The values leave out spin–orbit coupling.", "The remaining notes are on the crystal's structure and ground state.", "r²SCAN can give a metal moments that are too large, or that the real one lacks, and can choose the wrong order."], "structure": {"cell": {"a": 2.9, "c": 7.204}, "sites": [["Ni", "1a", 0, 0, 0], ["Pd", "1b", 0, 0, 0.5], ["Au", "2h", 0.5, 0.5, 0.231]], "relaxed_in": "r²SCAN", "starting_structure": "a calculated one from the Alexandria database"}, "values": {"is_altermagnet": false, "largest_spin_moment_within_a_sphere_μB": 0.79}, "ground_state": {"method": "r²SCAN", "program": "dft", "energy_above_hull_meV_per_atom": 85, "magnetic_order": "antiferromagnetic"}, "notes_on_the_results": {"notes": ["It isn't an altermagnet, since a translation takes one spin's atoms to the other's, which makes the two spins' bands the same at every k-point. None of the orders that were searched is one."]}}